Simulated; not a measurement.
{"formula": "Cu3Ag", "space_group": "Pmmn", "property": "relaxed structure and formation energy", "method": {"name": "r²SCAN", "program": "dft", "known_error": "On alloys and other crystals with few anions or none in our tests, it missed measured formation enthalpies by 0.05 eV per atom and volumes by 1.5% on average. Its competing phases and elements may have used any of our builds. Put on one zero, their energies agreed within 0.13 meV per atom in nine of ten, but about one magnetic run in fifty ended in another state."}, "notes": ["A learned potential took the relaxation's first steps, and DFT finished it. No distortion of lower symmetry was looked for, except any that an order of spins or orbitals brings, so the crystal may be unstable against one.", "The hull is built from a list of measured and predicted phases of these elements, in the same method. Most of those were relaxed by a learned potential and then loosely by DFT, which in a few left the potential's cell as it was.", "In our tests the cohesive energies of 22 transition metals missed by 0.4 eV per atom on average, and a compound carries its elements' errors in proportion.", "The states at the Fermi level are averaged over about 0.1 eV.", "A label such as Cu1 counts that element's sites, in the structure's order.", "The formation energy is relative to fcc Cu and fcc Ag."], "values": {"formation_energy_eV_per_atom": 0.088, "energy_above_hull_meV_per_atom": 88, "cohesive_energy_eV_per_atom": 3.55, "band_gap_eV": 0.0, "states_at_fermi_level_per_eV_per_atom": 0.28, "unenhanced_sommerfeld_coefficient_mJ_per_K2_per_mol_of_atoms": 0.65, "density_g_per_cm3": 9.56, "volume_Å3_per_atom": 12.96, "magnetic_order": "none", "dimensions_of_bonding": 3, "is_polar": false, "nearest_neighbours_Å": {"Cu–Cu": 2.5, "Cu–Ag": 2.68}, "neighbours": {"Cu1": "7 Cu (4 at 2.50, 2 at 2.70 and 1 at 3.09 Å) and 5 Ag (4 at 2.68 and 1 at 2.75 Å)", "Cu2": "8 Cu (5 at 2.51, 2 at 2.70 and 1 at 3.09 Å) and 4 Ag at 2.68 Å", "Cu3": "11 Cu (5 at 2.51, 4 at 2.54 and 2 at 2.70 Å) and 1 Ag at 2.77 Å [cuboctahedron]", "Ag": "10 Cu (8 at 2.68, 1 at 2.75 and 1 at 2.77 Å) and 2 Ag at 2.70 Å [cuboctahedron]"}, "lowest_mixture_of_other_formulas": [{"formula": "Cu", "share_of_atoms": 0.75}, {"formula": "Ag", "share_of_atoms": 0.25}], "energy_above_that_mixture_meV_per_atom": 88}, "structure": {"origin_choice": 2, "cell": {"a": 2.705, "b": 3.45, "c": 11.112}, "sites": [["Cu", "2a", 0.25, 0.25, 0.054], ["Cu", "2a", 0.25, 0.25, 0.3318], ["Cu", "2a", 0.25, 0.25, 0.5575], ["Ag", "2a", 0.25, 0.25, 0.8067]], "relaxed_in": "r²SCAN", "before_relaxation": {"source": "a calculated one from the Open Quantum Materials Database", "space_group": "Pmmn", "origin_choice": 2, "cell": {"a": 2.717, "b": 3.582, "c": 11.013}, "sites": [["Cu", "2a", 0.25, 0.25, 0.0554], ["Cu", "2a", 0.25, 0.25, 0.3303], ["Cu", "2a", 0.25, 0.25, 0.5573], ["Ag", "2a", 0.25, 0.25, 0.8064]]}}, "notes_on_the_results": {"notes": ["Another structure of this formula, one from OQMD in space group P4/nmm, lies 31 meV per atom below the crystal. That structure has a formation energy of 0.058 eV per atom and 12.9 Å³ per atom, and is listed with 8 atoms in its primitive cell. On its own mesh of k-points, that structure's gap is zero in r²SCAN.", "No lower state came from starting with parallel spins."]}, "run_times": {"relaxation_and_ground_state": ["The learned potential PET-MAD, first guess at the structure, which DFT may not use (8 atoms): 12 s on 4 vCPUs (AMD EPYC).", "r²SCAN single point, 5 runs (8 atoms): from 9 s (330 k-points, light settings) to 21 s (864 k-points) on 4 vCPUs (AMD EPYC), summing to 72 s.", "r²SCAN relaxation, 2 runs (8 atoms): 16 s (378 k-points, 6 steps) and 21 s (864 k-points, 4 steps) on 16 vCPUs (Intel Xeon).", "r²SCAN single point with band energies (8 atoms, 432 k-points, bands at 353 k-points): 17 s on 16 vCPUs (Intel Xeon).", "Together these used 20 vCPU-minutes."]}}